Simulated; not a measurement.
{"formula": "BaSrZnWO6", "space_group": "F-43m", "property": "electronic permittivity and Born charges", "method": {"name": "HSE06 perturbation theory, with the ions held, on the structure from r²SCAN", "program": "dft", "known_error": "In our tests of HSE06 on 19 crystals without moments, the electronic permittivity was typically 2% from the measured one, and at worst 35% too low."}, "notes": ["The indices and the reflectance, at normal incidence, hold well below the gap and above the vibrations, and the polarisability is by Clausius and Mossotti's relation.", "Tensors have x along a and y in the plane of a and b, and a Born tensor is that of the atom at its site's listed position, with a row for each direction of the field.", "The values leave out spin–orbit coupling.", "The remaining notes are on the crystal's structure and ground state.", "In a wide-gap oxide of Ti, V, Nb, Ta, Mo or W, the gap in r²SCAN is typically 0 to 15% below the measured edge of absorption, by our tests."], "caution": "Some of these results are doubtful; see the notes after them.", "structure": {"cell": {"a": 8.039}, "sites": [["Ba", "4a", 0, 0, 0], ["Sr", "4b", 0.5, 0.5, 0.5], ["Zn", "4c", 0.25, 0.25, 0.25], ["W", "4d", 0.75, 0.75, 0.75], ["O", "24g", 0.5111, 0.25, 0.25]], "relaxed_in": "r²SCAN", "starting_structure": "a calculated one from the Materials Project"}, "values": {"electronic_permittivity": 4.23, "refractive_index": 2.06, "principal_refractive_indices": [2.056, 2.056, 2.056], "birefringence": 0.0, "reflectance_below_the_gap": 0.119, "electronic_polarisability_Å3_per_formula_unit": 16.1, "electronic_permittivity_tensor": [[4.23, 0, 0], [0, 4.23, 0], [0, 0, 4.23]], "born_charges_e": [{"site": "Ba", "mean": 2.78}, {"site": "Sr", "mean": 2.61}, {"site": "Zn", "mean": 3.14}, {"site": "W", "mean": 7.15}, {"site": "O", "mean": -2.61, "tensor": [[-4.15, 0, 0], [0, -1.84, 0.09], [0, 0.09, -1.84]]}]}, "ground_state": {"method": "r²SCAN", "program": "dft", "energy_above_hull_meV_per_atom": 13, "magnetic_order": "none"}, "notes_on_the_results": {"notes": ["The structure's stability wasn't tested in HSE06. In r²SCAN a vibration at Γ is imaginary, at 67i cm⁻¹."]}, "run_times": {"this_property": ["HSE06 single point (10 atoms, 3×3×3 k-mesh): 7 s on 16 vCPUs (AMD EPYC).", "HSE06 DFPT permittivity and Born charges with their ground state (10 atoms, 3×3×3 k-mesh, further k-points of its own for the field's response): 33 s on 16 vCPUs (AMD EPYC).", "Together these used 11 vCPU-minutes."]}}